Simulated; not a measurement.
{"formula": "Zn2GeSiAs4", "space_group": "I-42m", "property": "Raman spectrum", "method": {"name": "harmonic modes at Γ, from force constants, Born charges and Raman tensors by perturbation theory in r²SCAN, with Placzek's formula for a powder's areas at 532 nm and 300 K, off resonance", "program": "The DFT code, with our own scripts for the modes, their symmetries and their areas", "known_error": "In our tests on 40 insulators, half of 110 measured Raman lines were met within 1.4%, and nine in ten within 7%."}, "notes": ["Strongest means of largest area. Widths aren't calculated, and a narrow line may stand taller.", "Only a few kinds of bond are examined in naming a mode's motion, so it may also stretch others.", "Stability away from Γ wasn't calculated."], "caution": "Some of these results are doubtful; see the notes after them.", "structure": {"cell": {"a": 5.563, "c": 11.353}, "sites": [["Zn", "4d", 0, 0.5, 0.25], ["Ge", "2a", 0, 0, 0], ["Si", "2b", 0, 0, 0.5], ["As", "8i", 0.2434, 0.2434, 0.3743]], "relaxed_in": "r²SCAN", "starting_structure": "a calculated one from the Alexandria database"}, "values": {"lines_allowed_by_symmetry": 14, "strongest_line_cm-1": null, "strongest_line_percent_of_area": null, "strongest_line_efficiency_1e-9_per_cm_per_sr": null, "total_efficiency_1e-9_per_cm_per_sr": null, "lines": [{"frequency_cm-1": 79, "symmetry": "E", "area_percent_of_strongest": null, "kinetic_energy_and_motion": "As 48%, Zn 29%, Ge 18%"}, {"frequency_cm-1": 90, "symmetry": "B1", "area_percent_of_strongest": null, "kinetic_energy_and_motion": "Zn 69%, As 31%"}, {"frequency_cm-1": 119, "symmetry": "E", "area_percent_of_strongest": null, "kinetic_energy_and_motion": "Zn 48%, As 46%"}, {"frequency_cm-1": 121, "symmetry": "B2", "area_percent_of_strongest": null, "kinetic_energy_and_motion": "As 55%, Ge 32%"}, {"frequency_cm-1": 189, "symmetry": "A1", "area_percent_of_strongest": null, "kinetic_energy_and_motion": "As 100%"}, {"frequency_cm-1": 209, "symmetry": "B2", "area_percent_of_strongest": null, "kinetic_energy_and_motion": "Zn 74%, As 21%; stretches Zn–As"}, {"frequency_cm-1": 212, "symmetry": "E", "area_percent_of_strongest": null, "kinetic_energy_and_motion": "Zn 44%, As 29%, Ge 23%; stretches Zn–As"}, {"frequency_cm-1": 224, "symmetry": "A1", "area_percent_of_strongest": null, "kinetic_energy_and_motion": "As 100%"}, {"frequency_cm-1": 240, "symmetry": "E", "area_percent_of_strongest": null, "kinetic_energy_and_motion": "As 53%, Ge 29%, Zn 19%; stretches Zn–As"}, {"frequency_cm-1": 251, "symmetry": "E", "area_percent_of_strongest": null, "kinetic_energy_and_motion": "As 50%, Zn 35%; stretches Zn–As"}, {"frequency_cm-1": 258, "symmetry": "B2", "area_percent_of_strongest": null, "kinetic_energy_and_motion": "As 51%, Ge 47%"}, {"frequency_cm-1": 263, "symmetry": "B1", "area_percent_of_strongest": null, "kinetic_energy_and_motion": "As 69%, Zn 31%; stretches Zn–As"}, {"frequency_cm-1": 354, "symmetry": "E", "area_percent_of_strongest": null, "kinetic_energy_and_motion": "Si 82%, As 18%; stretches Si–As"}, {"frequency_cm-1": 402, "symmetry": "B2", "area_percent_of_strongest": null, "kinetic_energy_and_motion": "Si 79%, As 16%; stretches Si–As"}], "optical_modes_by_where_symmetry_allows_them": {"Raman": "2A1 + 2B1", "Raman and infrared": "4B2 + 6E", "neither Raman nor infrared": "A2"}, "mean_electronic_permittivity": null}, "ground_state": {"method": "r²SCAN", "program": "dft", "energy_above_hull_meV_per_atom": 35, "magnetic_order": "none"}, "notes_on_the_results": {"notes": ["In r²SCAN the crystal has almost no gap, so any laser would be in resonance.", "In r²SCAN the gap is only 0.06 eV, under our limit of 0.1 eV, below which the response to a field may not be converged.", "In r²SCAN the least direct gap is only 0.16 eV, under our limit of 0.7 eV, below which a response of third order depends strongly on the gap, and may not be converged. So the lines' areas, the permittivity and any longitudinal frequency are unsettled, and nothing that rests on them counts as a value.", "By the unsettled areas, the line of largest area, at 354 cm⁻¹ and of symmetry E, has an efficiency of 85550 × 10⁻⁹ per cm and steradian, and 33% of the area of all the transverse lines. Together, they have 261936 × 10⁻⁹ per cm and steradian.", "The line at 209 cm⁻¹ is 74% as strong as the strongest, so the calculation's error could make them change places.", "With a least direct gap of only 0.16 eV in r²SCAN, the Raman strengths are rough, and in our test a gap of 1.2 eV gave ZnO the wrong strongest line. They grow fast as a gap narrows, so any error in the gap shows in them, and a laser of 2.33 eV that is near the real gap, or above it, gives other strengths, by resonance.", "Polar modes are given at their transverse frequencies, with only the Raman area that is scattered within about 15 cm⁻¹ of those. Their longitudinal and oblique waves scatter at other frequencies, up to 407 cm⁻¹, and are left out of the lines, the total and the shares.", "The remaining notes are on the crystal's structure and ground state.", "In r²SCAN, a gap as narrow as this crystal's is often half the real one, or less."]}, "run_times": {"this_property": ["r²SCAN DFPT Γ-point phonons with their ground state (8 atoms, 600 k-points): 24 min on 16 vCPUs (Intel Xeon).", "r²SCAN DFPT Γ-point phonons, permittivity and Born charges with their ground state (8 atoms, 245 k-points, 11×11×11 k-mesh for the density and further k-points of its own for the field's response): 2.8 min on 16 vCPUs (AMD EPYC).", "r²SCAN DFPT Raman tensors and χ⁽²⁾ with their ground state (8 atoms, 4×4×4 k-mesh, 8×8×8 k-mesh for the density and further k-points of its own for the field's response): 17 min on 16 vCPUs (Intel Xeon).", "Together these used 12 vCPU-hours."]}}